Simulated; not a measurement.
{"formula": "CsHoZnTe3", "space_group": "Cmcm", "property": "Bader charges", "method": {"name": "r²SCAN+rVV10, with Bader's analysis of the density", "program": "our DFT code", "known_error": "In our tests on ten compounds of lanthanides with 4f in the core, our DFT code's charge on the lanthanide was 0.03 to 0.08 e higher than VASP's, and no other element's differed by more."}, "notes": ["Sites are numbered by element in the order of the structure's list, and are given only where an element's atoms differ by 0.05 e or more.", "A Bader charge is not an oxidation state: in a salt it's usually smaller, and in an alloy it also counts how the atoms share the space.", "Our own script averages the atoms' charges, and gives any maximum of the density on a bond between two like atoms of a non-metal or metalloid to those atoms.", "The values leave out spin–orbit coupling.", "The remaining notes are on the crystal's structure and ground state.", "Ho is calculated as trivalent, with its 4f electrons held in the core, so their moment and levels are left out. Its PAW file is pslibrary's, regenerated with an added f projector that was set by agreement with VASP.", "The gap in r²SCAN+rVV10 is typically 20 to 30% too narrow, by our tests.", "With spin–orbit coupling a gap in r²SCAN+rVV10 is usually too narrow, so it needn't be nearer the real one than the gap without.", "The ground state's values with spin–orbit coupling are our DFT code's without it, plus the changes that VASP finds in r²SCAN, since our DFT code can't add it with our PAW files that hold 4f electrons in the core."], "caution": "The crystal's structure or ground state is in some doubt; see the notes after the results.", "values": {"mean_charges_e": {"Cs": 0.78, "Ho": 1.79, "Zn": 0.53, "Te": -1.04}, "charges_of_unlike_sites_e": {"Te1": -1.0, "Te2": -1.06}, "mean_basin_volumes_Å3": {"Cs": 38.9, "Ho": 17.1, "Zn": 16.3, "Te": 46.4}}, "structure": {"cell": {"a": 4.364, "b": 16.744, "c": 11.568}, "sites": [["Cs", "4c", 0, 0.2554, 0.25], ["Ho", "4a", 0, 0, 0], ["Zn", "4c", 0, 0.5402, 0.25], ["Te", "4c", 0, 0.9419, 0.25], ["Te", "8f", 0, 0.3775, 0.5562]], "relaxed_in": "r²SCAN+rVV10", "starting_structure": "a measured one from the Crystallography Open Database"}, "ground_state": {"method": "r²SCAN+rVV10", "program": "our DFT code", "energy_above_hull_meV_per_atom": 0, "magnetic_order_without_4f_moments": "none"}, "notes_on_the_results": {"notes": ["The remaining notes are on the crystal's structure and ground state.", "The ground state's band edges weren't searched for again with spin–orbit coupling, so its gap with that may be too wide."]}, "run_times": {"this_property": ["Our DFT code, r²SCAN+rVV10 single point with Bader charges (12 atoms, 120 k-points): 42 s on 4 vCPUs (AMD EPYC)."]}}